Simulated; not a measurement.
{"formula": "CaLaIn4", "space_group": "F-43m", "property": "Bader charges", "method": {"name": "r²SCAN, with Bader's analysis of the density", "program": "our DFT code", "known_error": "In our tests on over 100 crystals, our DFT code's and VASP's mean charges of an element differed by 0.01 e in the median, and by about 0.3 e at most, in perchlorates, where our DFT code's match a calculation with all the electrons."}, "notes": ["A Bader charge is not an oxidation state: in a salt it's usually smaller, and in an alloy it also counts how the atoms share the space.", "Our own script averages the atoms' charges, and gives any maximum of the density on a bond between two like atoms of a non-metal or metalloid to those atoms.", "Electrons between the atoms, as in an electride, count as an atom's unless the density has a maximum there."], "values": {"mean_charges_e": {"Ca": 1.3, "La": 1.22, "In": -0.63}, "mean_basin_volumes_Å3": {"Ca": 16.4, "La": 27.2, "In": 29.7}}, "structure": {"cell": {"a": 8.663}, "sites": [["Ca", "4a", 0, 0, 0], ["La", "4c", 0.25, 0.25, 0.25], ["In", "16e", 0.625, 0.625, 0.625]], "relaxed_in": "r²SCAN", "starting_structure": "a calculated one from the Alexandria database"}, "ground_state": {"method": "r²SCAN", "program": "our DFT code", "energy_above_hull_meV_per_atom": 105, "magnetic_order": "none"}, "run_times": {"this_property": ["Our DFT code, r²SCAN single point with Bader charges (6 atoms, 8×8×8 k-mesh): 15 s on 4 vCPUs (Intel Xeon)."]}}